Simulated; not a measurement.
{"formula": "CsTlBeF4", "space_group": "P2_1/m", "property": "Bader charges", "method": {"name": "r²SCAN, with Bader's analysis of the density", "program": "our DFT code", "known_error": "In our tests on over 100 crystals, our DFT code's and VASP's mean charges of an element differed by 0.01 e in the median, and by about 0.3 e at most, in perchlorates, where our DFT code's match a calculation with all the electrons."}, "notes": ["A Bader charge is not an oxidation state: in a salt it's usually smaller, and in an alloy it also counts how the atoms share the space.", "Our own script averages the atoms' charges, and gives any maximum of the density on a bond between two like atoms of a non-metal or metalloid to those atoms.", "The values leave out spin–orbit coupling.", "The remaining notes are on the crystal's structure and ground state.", "Without spin–orbit coupling, the gap in r²SCAN of a halide of Tl or Pb is typically about 10% too narrow.", "With spin–orbit coupling a gap in r²SCAN is usually too narrow, so it needn't be nearer the real one than the gap without."], "structure": {"cell": {"a": 5.545, "b": 5.929, "c": 8.013, "beta": 104.33}, "sites": [["Cs", "2e", 0.2167, 0.25, 0.1145], ["Tl", "2e", 0.817, 0.25, 0.5029], ["Be", "2e", 0.3919, 0.25, 0.7244], ["F", "2e", 0.347, 0.25, 0.5209], ["F", "2e", 0.6758, 0.25, 0.8066], ["F", "4f", 0.2689, 0.0353, 0.7767]], "relaxed_in": "r²SCAN", "starting_structure": "a calculated one from the Alexandria database"}, "values": {"mean_charges_e": {"Cs": 0.93, "Tl": 0.86, "Be": 1.78, "F": -0.89}, "mean_basin_volumes_Å3": {"Cs": 34.9, "Tl": 27.0, "Be": 1.3, "F": 16.1}}, "ground_state": {"method": "r²SCAN", "program": "our DFT code", "energy_above_hull_meV_per_atom": 15, "magnetic_order": "none"}, "run_times": {"this_property": ["Our DFT code, r²SCAN single point with Bader charges (14 atoms, 160 k-points): 40 s on 4 vCPUs (Intel Xeon)."]}}